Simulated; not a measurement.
{"property": "capture of carriers at a defect's level", "host": "wurtzite ZnO", "formula": "ZnO", "space_group": "P6_3mc", "defect": "N on a site of O next to Na on a site of Zn", "symbol": "N_O–Na_Zn", "level": "(+1/0)", "method": "Every value is calculated by DFT, and not measured, in a plane-wave PAW program. The cell has 140 sites, on r²SCAN's lattice. Each charge's start came from a search of many sites, shapes and spins in r²SCAN and HSE06, on an earlier build. HSE06 relaxed those starts. To find two states that a downhill path joins, one charge's structure is then given the other charge and relaxed. There is no spin–orbit coupling, dispersion term, vibrational entropy or narrowing of the gap by vibrations.", "no_result_in_HSE06": "When the lowest N_O–Na_Zn(+1) was given an electron, a carrier stayed spread over the cell as it relaxed. When the lowest N_O–Na_Zn(0) was given a hole, a carrier stayed spread over the cell as it relaxed. No two localised states with their level in the gap were obtained. So it has no curves, which doesn't show that the real defect lacks this level.", "run_times": ["HSE06 relaxation and search for lower electronic states in the DFT code, 4 runs (140 atoms): 23 to 48 s each on one H100."]}